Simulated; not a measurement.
{"formula": "WS2", "space_group": "P6_3/mmc", "property": "a dopant's or impurity's charge states, levels and formation energy", "of": {"defect": "F on S's site"}, "series": ["Guests on S's site in WS2 (P6_3/mmc)", "F on S's site in different crystals"], "results": {"r²SCAN+rVV10": {"method": {"name": "r²SCAN+rVV10 supercell at one k-point, searched from several starting structures in PBEsol, corrected for its size, and set against HSE06's band edges, with the energies of the states that are stable or nearly so from a larger supercell of 114 atoms at four k-points", "program": "VASP 6.6.1 for the supercells and the alignment of the band edges, and our DFT code for the host's permittivities, gap in HSE06 and competing phases, with our own scripts for the search, the relaxations and the size correction", "known_error": "As it's run here, 16 levels of single donors were 0.12 eV from measured ones on average, or 39% of their mean depth. It gave no value for 4 more, which may be the harder ones. The tests of the method as it's run here weren't blind: the calculation, and our rules for which values count, were refined after results on those cases had been seen, though nothing was fitted to them. With earlier builds and no larger supercell, a blind test missed our pass mark on 20 donors, whose depths were 0.15 eV from measured ones on average (75% of the mean depth). Formation energies were checked only for 8 interstitial 3d metals in Si, and were 0.43 eV (16%) from measured ones on average, and mostly too low.", "formation_energies": "They are VASP's, all raised by 0.04 eV, which is our DFT code's difference from it on single points at a charge of +1, each with its own elements. That is because VASP's PAW files here are lighter."}, "values": {"host_band_gap_in_HSE06_eV": 1.58, "stable_charges": [1, 0, -1], "transition_levels": [{"charges": "+1/0", "above_valence_band_eV": 0.83, "below_conduction_band_eV": 0.75}, {"charges": "0/-1", "above_valence_band_eV": 1.31, "below_conduction_band_eV": 0.27}], "formation_energy_with_fermi_level_at_valence_band_top_eV": {"+1": 1.04, "0": 1.88, "-1": 3.19}, "formation_energy_with_fermi_level_in_mid_gap_eV": 1.83, "growth_for_these_energies": {"favours_the_defect": "most", "chemical_potentials_from_elements_at_0_K_eV": {"F": -3.4, "S": -1.37}, "in_equilibrium_with": ["elemental W", "solid WF₆ from the Materials Project"]}, "unpaired_electrons": {"+1": 0, "0": 1, "-1": 0}, "capture_of_a_carrier": {"check_of_the_relaxation_energy": {"method": "r²SCAN+rVV10 in VASP, on its own structures, corrected for each cell's size", "in_the_first_supercell_at_one_k_point_eV": 0.43, "in_114_atoms_with_four_k_points_eV": 0.44}, "charge_before": 0, "captures": "hole", "zero_phonon_line_eV": 0.83, "relaxation_energy_eV": 0.43, "mean_phonon_energy_meV": 23, "huang_rhys_factor": 19.1, "classical_barrier_to_nonradiative_capture_eV": 0.09, "emission_peak_if_radiative_eV": 0.4, "emission_width_at_300_K_eV": 0.36}}, "bader_charges": {"method": "Bader's partition of r²SCAN+rVV10's density in our DFT code, on VASP's structures and spins, in units of e. They are usually much smaller than formal charges.", "by_the_cell's_charge": {"+1": {"guest": -0.71, "atom_that_it_replaces": -0.73, "nearest_neighbours": [{"element": "W", "count": 3, "mean_charge": 1.51, "in_the_perfect_crystal": 1.46}]}, "0": {"guest": -0.73, "atom_that_it_replaces": -0.73, "nearest_neighbours": [{"element": "W", "count": 2, "mean_charge": 1.53, "in_the_perfect_crystal": 1.46}]}, "−1": {"guest": -0.74, "atom_that_it_replaces": -0.73, "nearest_neighbours": [{"element": "W", "count": 2, "mean_charge": 1.49, "in_the_perfect_crystal": 1.46}]}}}, "second_code": {"method": "Our DFT code repeated the stable states in r²SCAN+rVV10 as single points on VASP's structures and spins, with its own PAW files and its own energies of the elements. It then searched each for a lower electronic state, with the spin free and the atoms held. The structures, the band edges, any change in a larger supercell and any hydrogen-like estimate are taken from the first calculation, so those aren't checked.", "levels_above_valence_band": {"(+1/0)": {"VASP_eV": 0.83, "dft_eV": 0.82, "difference_as_percent_of_the_gap": -0.9}, "(0/−1)": {"VASP_eV": 1.31, "dft_eV": 1.31, "difference_as_percent_of_the_gap": -0.3}}, "formation_energy_from_the_elements_in_mid_gap": {"VASP_eV": -0.24, "dft_eV": -0.19, "difference_as_percent": 19.1}, "search_by_charge": {"+1": "It found no state more than 0.05 eV lower.", "0": "It found no state more than 0.05 eV lower.", "−1": "It found no state more than 0.05 eV lower."}}, "g0w0": {"method": "Our DFT code ran G₀W₀ from r²SCAN, without spin–orbit coupling, on the host's own cell, with a k-mesh of 5×5×2, and on the defect's closed shells, with the supercell's 54 sites and one k-point. A closed shell's quasiparticle gives the level with the atoms held, and our own code corrects that for the cell's size, taking its charge as a point. It also adds the change that treating the layers as dielectric slabs makes to r²SCAN+rVV10's level in that cell. VASP's energy of the relaxation that follows is added where an electron leaves, and subtracted where one arrives. A level that takes several electrons at once is the mean of its steps. These levels weren't converged in the cell's size or checked against measurements, and a d or f level can depend strongly on the functional from which G₀W₀ starts.", "host's_gap_eV": 1.58, "levels": {"(+1/0)": {"r²SCAN+rVV10's_level_as_percent_of_HSE06's_gap": 53, "G₀W₀'s_level_above_its_valence_band_eV": 0.81, "as_percent_of_its_gap": 52, "steps": [{"from_charge": 1, "to_charge": 0, "G₀W₀'s_level_with_the_atoms_held_eV": 1.16, "r²SCAN+rVV10's_relaxation_energy_eV": 0.39, "change_in_a_larger_supercell_eV": 0.04}]}, "(0/−1)": {"r²SCAN+rVV10's_level_as_percent_of_HSE06's_gap": 83, "G₀W₀'s_level_above_its_valence_band_eV": 1.34, "as_percent_of_its_gap": 84, "steps": [{"from_charge": -1, "to_charge": 0, "G₀W₀'s_level_with_the_atoms_held_eV": 1.12, "r²SCAN+rVV10's_relaxation_energy_eV": 0.24, "change_in_a_larger_supercell_eV": -0.03}]}}}}, "HSE06": {"method": {"name": "HSE06 supercell at one k-point, with the atoms relaxed from where r²SCAN+rVV10 left them after a search in PBEsol, and corrected for its size, with r²SCAN+rVV10's changes of energy in a larger supercell of 114 atoms at four k-points", "program": "Our DFT code, after the semilocal runs in VASP 6.6.1, with our own scripts for the search, the relaxations and the size correction", "known_error": "As it's run here, 19 levels of single donors were 0.10 eV from measured ones on average, or 32% of their mean depth. It gave no value for 1 more, which may be the harder ones. The tests of the method as it's run here weren't blind: the calculation, and our rules for which values count, were refined after results on those cases had been seen, though nothing was fitted to them. With an earlier build of VASP, no larger supercell and the atoms held, a blind test missed our pass mark on 20 donors, whose depths were 0.13 eV from measured ones on average (59% of the mean depth)."}, "values": {"host_band_gap_eV": 1.59, "stable_charges": [1, 0, -1], "transition_levels": [{"charges": "+1/0", "above_valence_band_eV": 0.67, "below_conduction_band_eV": 0.92}, {"charges": "0/-1", "above_valence_band_eV": 1.27, "below_conduction_band_eV": 0.32}], "capture_of_a_carrier": {"check_of_the_relaxation_energy": {"method": "r²SCAN+rVV10 in VASP, on its own structures, corrected for each cell's size", "in_the_first_supercell_at_one_k_point_eV": 0.39, "in_114_atoms_with_four_k_points_eV": 0.32, "note": "If the defect's level is nearly degenerate, those four can hide a real Jahn–Teller distortion, and that cell's value may itself be too low."}, "charge_before": 1, "captures": "electron", "zero_phonon_line_eV": 0.92, "relaxation_energy_eV": 0.51, "mean_phonon_energy_meV": 25, "huang_rhys_factor": 20.1, "classical_barrier_to_nonradiative_capture_eV": 0.08, "emission_peak_if_radiative_eV": 0.41, "emission_width_at_300_K_eV": 0.4}}}, "DD-RSH-CAM": {"method": {"name": "DD-RSH-CAM supercell at one k-point, with the atoms relaxed from where r²SCAN+rVV10 left them after a search in PBEsol, and corrected for its size, with r²SCAN+rVV10's changes of energy in a larger supercell of 114 atoms at four k-points", "program": "Our DFT code, after the semilocal runs in VASP 6.6.1, with our own scripts for the search, the relaxations and the size correction", "known_error": "As it's run here, 20 levels of single donors were 0.15 eV from measured ones on average, or 50% of their mean depth, and mostly too deep. The tests of the method as it's run here weren't blind: the calculation, and our rules for which values count, were refined after results on those cases had been seen, though nothing was fitted to them. With an earlier build of VASP, no larger supercell and the atoms held, a blind test missed our pass mark on 17 donors, whose depths were 0.19 eV from measured ones on average (79% of the mean depth)."}, "values": {"host_band_gap_eV": 1.62, "stable_charges": [1, 0, -1], "transition_levels": [{"charges": "+1/0", "above_valence_band_eV": 0.7, "below_conduction_band_eV": 0.92}, {"charges": "0/-1", "above_valence_band_eV": 1.29, "below_conduction_band_eV": 0.32}], "capture_of_a_carrier": {"check_of_the_relaxation_energy": {"method": "r²SCAN+rVV10 in VASP, on its own structures, corrected for each cell's size", "in_the_first_supercell_at_one_k_point_eV": 0.39, "in_114_atoms_with_four_k_points_eV": 0.32, "note": "If the defect's level is nearly degenerate, those four can hide a real Jahn–Teller distortion, and that cell's value may itself be too low."}, "charge_before": 1, "captures": "electron", "zero_phonon_line_eV": 0.92, "relaxation_energy_eV": 0.51, "mean_phonon_energy_meV": 25, "huang_rhys_factor": 20.6, "classical_barrier_to_nonradiative_capture_eV": 0.08, "emission_peak_if_radiative_eV": 0.41, "emission_width_at_300_K_eV": 0.4}}}}, "agreement": "The functionals r²SCAN+rVV10, HSE06 and DD-RSH-CAM agree that this defect can turn positive (a donor level) or negative (an acceptor level), and that it is stable at a charge of +1, 0 and −1. A level counts here however deep it is, and needn't dope the crystal. Of the levels that can be compared, (+1/0) differs most: r²SCAN+rVV10, HSE06 and DD-RSH-CAM put it 53%, 42% and 43% of the way up their gaps, and differ by 11% of the gap. These results aren't independent: the hybrids start from r²SCAN+rVV10's structures and spins, or from each other's, and try no other charge, and r²SCAN+rVV10 takes HSE06's band edges.", "formation_energy_from_the_elements_in_mid_gap": {"about": "The guest comes from its element at 0 K, and any atom that it replaces returns to its own, so no compound limits their chemical potentials. The Fermi level is in the middle of HSE06's gap, and each method has its own lowest charge there. The elements have r²SCAN's structures and magnetic orders in each method, but for weak moments and moves worth under 0.05 eV, and any change that r²SCAN found in a larger supercell is added in each. Unless it's noted otherwise, the r²SCAN and rev-vdW-DF2 values are VASP's, shifted by our DFT code's difference from it on single points in r²SCAN. The HSE06 value comes from the same code and supercells as its levels, with no dispersion forces. The rev-vdW-DF2 value comes from single points in VASP on r²SCAN's structures and spins, at each charge within 0.5 eV of the lowest in r²SCAN. HSE06's and rev-vdW-DF2's formation energies haven't been checked against measurements. The charge in mid-gap is +1 in r²SCAN+rVV10, 0 in HSE06, +1 in rev-vdW-DF2.", "r²SCAN+rVV10": {"program": "VASP, shifted towards our DFT code", "charge": 1, "energy_eV": -0.19}, "HSE06": {"program": "our DFT code", "charge": 0, "energy_eV": 0.06, "by_charge_with_fermi_level_at_valence_band_top_eV": {"+1": -0.61, "0": 0.06, "−1": 1.33}}, "rev-vdW-DF2": {"program": "VASP, shifted towards our DFT code", "charge": 1, "energy_eV": 0.01}, "agreement": {"on_the_sign": "too near zero to tell", "spread_eV": 0.25}}, "explaining_quantities": {"about": "These are for the first supercell, and the charges that came out stable, except those whose energy is only an estimate. Each functional relaxes from the last one's structure, and stops once it's predicted to gain under 8 meV more (16 in r²SCAN, after its first step), so distances may be a few hundredths of an Å off its own minimum, or still the last one's. One k-point can split bonds that should be equal, by as much as 6% for a soft centre in a narrow gap, and so a splitting of that size doesn't show a real distortion. A guest's move off its site may be false too. Orbitals are Kohn–Sham ones at the supercell's one k-point, which misses the band edges, and count from that functional's own valence-band top with no correction for the cell's charge, so they aren't transition levels. The nearest atoms needn't all be bonded.", "host_band_edges_on_r²SCAN+rVV10's_structure_with_the_mean_potentials_aligned": {"r²SCAN+rVV10": {"valence_band_top_eV": 0.0, "conduction_band_bottom_eV": 1.15}, "HSE06": {"valence_band_top_eV": -0.25, "conduction_band_bottom_eV": 1.33}}, "host_static_permittivity_in_r²SCAN_principal_values": [5.4, 13.3, 13.3], "r²SCAN+rVV10": {"moments_and_shares": "within VASP's atomic spheres", "nearest_atoms_of_the_replaced_atom_Å": {"W": [2.4, 2.41, 2.41]}, "by_charge": {"+1": {"no_atom_moved_in_this_functional": true, "nearest_atoms_Å": {"W": [2.21, 2.22, 2.22]}, "guest_off_its_site_Å": 0.32, "largest_move_of_a_host_atom_Å": 0.04, "the_cell's_moment_μB": 0, "highest_filled_orbital": {"eV": -0.41, "percent_on_the_guest": 0}, "lowest_empty_orbital": {"eV": 0.76, "percent_on_the_guest": 6}}, "0": {"no_atom_moved_in_this_functional": true, "nearest_atoms_Å": {"W": [2.15, 2.16, 2.72]}, "guest_off_its_site_Å": 0.4, "largest_move_of_a_host_atom_Å": 0.14, "the_cell's_moment_μB": 1, "moment_on_the_guest_μB": 0.05, "highest_filled_orbital": {"eV": 0.25, "percent_on_the_guest": 6}, "lowest_empty_orbital": {"eV": 1.15, "percent_on_the_guest": 5}}, "-1": {"no_atom_moved_in_this_functional": true, "nearest_atoms_Å": {"W": [2.16, 2.2], "S": [2.74]}, "guest_off_its_site_Å": 0.54, "largest_move_of_a_host_atom_Å": 0.16, "the_cell's_moment_μB": 0, "highest_filled_orbital": {"eV": 0.88, "percent_on_the_guest": 5}, "lowest_empty_orbital": {"eV": 1.57, "percent_on_the_guest": 1}}}}, "HSE06": {"moments_and_shares": "Hirshfeld's and Voronoi's, in our DFT code", "nearest_atoms_of_the_replaced_atom_Å": {"W": [2.39, 2.4, 2.4]}, "by_charge": {"+1": {"no_atom_moved_in_this_functional": true, "nearest_atoms_Å": {"W": [2.21, 2.21, 2.22]}, "guest_off_its_site_Å": 0.32, "largest_move_of_a_host_atom_Å": 0.04, "the_cell's_moment_μB": 0, "highest_filled_orbital": {"eV": -0.46, "percent_on_the_guest": 0}, "lowest_empty_orbital": {"eV": 1.2, "percent_on_the_guest": 6}}, "0": {"nearest_atoms_Å": {"W": [2.14, 2.15, 2.73]}, "guest_off_its_site_Å": 0.4, "largest_move_of_a_host_atom_Å": 0.15, "the_cell's_moment_μB": 1, "moment_on_the_guest_μB": 0.06, "highest_filled_orbital": {"eV": -0.03, "percent_on_the_guest": 8}, "lowest_empty_orbital": {"eV": 1.63, "percent_on_the_guest": 8}}, "-1": {"no_atom_moved_in_this_functional": true, "nearest_atoms_Å": {"W": [2.15, 2.19], "S": [2.74]}, "guest_off_its_site_Å": 0.54, "largest_move_of_a_host_atom_Å": 0.16, "the_cell's_moment_μB": 0, "highest_filled_orbital": {"eV": 0.84, "percent_on_the_guest": 8}, "lowest_empty_orbital": {"eV": 2.02, "percent_on_the_guest": 0}}}}, "DD-RSH-CAM": {"moments_and_shares": "Hirshfeld's and Voronoi's, in our DFT code", "nearest_atoms_of_the_replaced_atom_Å": {"W": [2.39, 2.4, 2.4]}, "by_charge": {"+1": {"nearest_atoms_Å": {"W": [2.2, 2.21, 2.21]}, "guest_off_its_site_Å": 0.33, "largest_move_of_a_host_atom_Å": 0.04, "the_cell's_moment_μB": 0, "highest_filled_orbital": {"eV": -0.44, "percent_on_the_guest": 0}, "lowest_empty_orbital": {"eV": 1.26, "percent_on_the_guest": 7}}, "0": {"nearest_atoms_Å": {"W": [2.13, 2.14, 2.73]}, "guest_off_its_site_Å": 0.4, "largest_move_of_a_host_atom_Å": 0.16, "the_cell's_moment_μB": 1, "moment_on_the_guest_μB": 0.06, "highest_filled_orbital": {"eV": -0.01, "percent_on_the_guest": 8}, "lowest_empty_orbital": {"eV": 1.65, "percent_on_the_guest": 8}}, "-1": {"nearest_atoms_Å": {"W": [2.14, 2.18], "S": [2.74]}, "guest_off_its_site_Å": 0.55, "largest_move_of_a_host_atom_Å": 0.17, "the_cell's_moment_μB": 0, "highest_filled_orbital": {"eV": 0.85, "percent_on_the_guest": 8}, "lowest_empty_orbital": {"eV": 2.07, "percent_on_the_guest": 0}}}}}, "structure": {"host": {"relaxed_in": "r²SCAN+rVV10", "relaxed_by": "our DFT code", "cell": {"a": 3.17, "c": 12.494}, "sites": [["W", "2c", "1/3", "2/3", 0.25], ["S", "4f", "1/3", "2/3", 0.6249]], "starting_structure": "a measured one from the Crystallography Open Database"}, "defect_in_r²SCAN+rVV10": {"supercell_vectors_Å": [[9.511, 0.0, 0.0], [4.756, 8.237, 0.0], [0.0, 0.0, 12.494]], "the_16_nearest_atoms_from_the_guest_by_charge_Å": {"+1": [["W", -1.58, -0.91, 1.24], ["W", 1.59, -0.91, 1.25], ["W", 0.0, 1.84, 1.25], ["S", 0.0, 0.0, 2.79], ["S", 1.57, -2.72, -0.34], ["S", -1.57, -2.72, -0.34], ["S", 3.14, 0.0, -0.33], ["S", -3.14, 0.0, -0.33], ["S", 1.57, 2.73, -0.34], ["S", -1.57, 2.73, -0.34], ["W", 0.01, -3.63, 1.23], ["W", -3.14, 1.83, 1.23], ["W", 3.16, 1.83, 1.23], ["S", -1.58, -0.91, -3.46], ["S", 1.59, -0.91, -3.46], ["S", 0.01, 1.84, -3.46]], "0": [["W", -1.56, -0.57, 1.36], ["W", 1.57, -0.57, 1.36], ["W", 0.0, 2.27, 1.5], ["S", 1.58, -2.4, -0.19], ["S", -1.58, -2.41, -0.18], ["S", 0.0, 0.36, 2.9], ["S", -3.14, 0.36, -0.19], ["S", 3.14, 0.36, -0.19], ["S", 1.55, 3.06, -0.15], ["S", -1.54, 3.07, -0.15], ["W", 0.01, -3.29, 1.38], ["S", -1.58, -0.55, -3.3], ["S", 1.59, -0.55, -3.3], ["S", 0.01, 2.19, -3.3], ["W", -3.14, 2.19, 1.38], ["W", 3.16, 2.19, 1.38]], "-1": [["W", -1.49, -0.37, 1.52], ["W", 1.55, -0.34, 1.53], ["S", 1.61, -2.22, 0.01], ["S", -1.57, -2.25, 0.01], ["W", 0.03, 2.42, 1.74], ["S", -3.11, 0.56, -0.01], ["S", 0.01, 0.53, 3.13], ["S", 3.15, 0.57, -0.01], ["W", 0.03, -3.11, 1.57], ["S", -1.56, -0.37, -3.1], ["S", 1.61, -0.37, -3.1], ["S", -1.5, 3.22, 0.07], ["S", 1.55, 3.22, 0.06], ["S", 0.03, 2.38, -3.1], ["S", -1.56, -2.16, 3.11], ["S", 1.61, -2.15, 3.11]]}}}, "notes": {"on all the methods": ["Charges from +1 to −1 were calculated, in a supercell of 54 atoms whose images lie 9.5 Å apart. There, at one mean-value k-point, away from Γ, VASP relaxed 41 defect structures with PBEsol, and then, with r²SCAN+rVV10, the best at each charge that the defect held. A relaxation stops, often at its first step in the second functional, once it is predicted to gain under 4 meV more in the first or 8 meV in the second (16 after its first step), and that gain is counted. One that runs out of steps may have up to 50 meV left. The size correction (after Kumagai and Oba) uses a static permittivity of 5.4 to 13.3 by axis. That correction takes the crystal as uniform, and served for the search's comparisons of sites, structures and spins in PBEsol and r²SCAN+rVV10, and for relaxation energies. For the formation energies and levels it was then replaced, in each functional and supercell, by a like correction for a Gaussian charge in a stack of dielectric slabs, one for each layer, with 0.8 Å of vacuum between them and the same overall permittivities. That includes a dipole across the nearest gap between layers, whose size was matched to the far atoms' potentials. None of the tests against measurements used the slabs. Of the structures in PBEsol, 28 began from random distortions, at charges of +1, 0 and −1. Where PBEsol left other forms near the best there, the lowest few were relaxed in r²SCAN+rVV10 too. Last, four in PBEsol began from the best structure of a nearby charge. That stage found no clearly lower state that is counted.", "Each layer's mean position in its plane was held, since in a supercell one defect can make whole layers slide, as it couldn't in a large crystal.", "Only the nearest neighbours are listed, so longer bonds may be left out.", "Every value leaves out spin–orbit coupling, which in r²SCAN+rVV10 narrows the host's gap by 0.05 eV (4%).", "The host was relaxed with its symmetry kept. On a coarser k-mesh that both codes took, VASP's gap with the supercell's PAW files differs from our DFT code's in HSE06 by +0.033 eV (+2.1%), and in DD-RSH-CAM by +0.042 eV (+2.6%). The conduction-band bottom is set by our DFT code's gap, so depths below it from VASP's cells would change by as much against VASP's own.", "DD-RSH-CAM's share of exact exchange comes from the electronic permittivity in r²SCAN, and wasn't made self-consistent. Fitted to the screening in the random-phase approximation on r²SCAN's bands, its inverse range is 1.40 Å⁻¹.", "The search can still miss a lower structure. In 91 settled defects of a random sample, twelve further random starting structures at each charge that they held lowered the least energy at some Fermi level by over 0.1 eV in 11, in r²SCAN's first supercell. The median of those falls was 0.4 eV (17% of the gap), and the largest 1.9 eV. Counting unstable charges too, 27 of 424 states fell by over 0.1 eV. This record's values include no such further random structures.", "To scale any error here, 0.1 eV is 6.3% of this crystal's gap in HSE06. The tests and other runs of ours that the methods' notes cite mostly used earlier builds of the programs."], "on r²SCAN+rVV10": ["Aligned by the mean electrostatic potential, HSE06's valence-band top lies 0.25 eV below r²SCAN+rVV10's, and its conduction-band bottom 0.19 eV above r²SCAN+rVV10's, whose gap is 1.15 eV with the supercell's settings. Unless it is said below, a deep level stays put while those edges move, so its depth changes by that edge's shift.", "With r²SCAN+rVV10, VASP also relaxed the states that are stable or nearly so in a larger supercell, of 114 atoms whose images lie 13.8 Å apart, and corrected them likewise. That changed their energies by −0.01 eV at +1, +0.03 eV at 0 and 0.00 eV at −1. In that cell they and the perfect crystal were last relaxed with four k-points in place of one, which by itself changed their energies by up to 0.02 eV. The results include those changes, while the structures and the relaxation that follows a capture are the first cell's. Any other charge takes the change of the nearest one that was repeated. Counting from the valence-band top, the first cell alone gave (+1/0) at 0.79 eV; (0/−1) at 1.35 eV.", "At a charge of +1, it has 3 W at 2.22 Å, where S had 3 W at 2.41 Å, and lies 0.3 Å off the site. At a charge of 0, with one unpaired electron and 72% of the atoms' spin on one W, it has 2 W at 2.15 Å, where S had 3 W at 2.41 Å (of which 1 W is now 2.72 Å away), and lies 0.4 Å off the site. At a charge of −1, it has 2 W at 2.16 to 2.20 Å, where S had 3 W at 2.41 Å (of which 1 W is now 2.98 Å away), and lies 0.5 Å off the site.", "At a charge of 0 the defect can capture a hole from the valence-band top, which frees 0.83 eV. The atoms then move, by 2.8 amu^½ Å in mass-weighted distance, and give 0.43 eV to phonons, so the emission peaks at 0.40 eV. By the forces that set off that motion, the phonons' mean energy is 23 meV, and so the Huang–Rhys factor is 19. That makes the band 0.23 eV wide at half its height in the cold, and 0.36 eV at 300 K. The two states' parabolas cross 0.09 eV up, which is the classical barrier to capture without light. Any error in HSE06's gap passes into these energies. Stiff modes rule the phonons' mean energy, so the Huang–Rhys factor is a lower bound. In our tests of an earlier version of this method in GaN, emission peaks were 0.15 to 0.9 eV too low, or 4 to 26% of its gap.", "F₂ is taken as no richer than at 1000 K and 1 bar, and all else is at 0 K.", "The chemical potentials rest on energies at 0 K in r²SCAN+rVV10, by our DFT code, of the elements, the host and any competing phases, each relaxed within its symmetry and searched for lower magnetic states in small cells. Those phases were picked from lists of known and predicted crystals by earlier calculations and learned potentials' estimates, so one may have been missed. Unmeasured cells that seem to be only the host with a little of the guest weren't counted.", "The potentials depend on a compound that is made of molecules, and is counted as a solid at 0 K. If it's a gas in a real growth, the defect's cost could differ by an eV or more."], "on HSE06": ["Our DFT code then relaxed the perfect cell and three of the defect's structures in HSE06, on the same lattice but without dispersion forces. The perfect cell's atoms moved by up to 0.01 Å, which gained 0.04 eV, and the defect's structures were given the same moves beforehand. The valence-band top and the gap of 1.59 eV are HSE06's by our DFT code for the crystal's own cell, whose atoms were relaxed likewise, but on a k-mesh and with its symmetry kept. That widened the gap by 0.01 eV.", "At each structure's end our DFT code searched for a lower electronic state, with the net spin free. The atoms were held in that search, so it can miss a state that is lower only once they have moved. For the states that count it found none more than 0.03 eV lower.", "With r²SCAN+rVV10, VASP also relaxed the states that are stable or nearly so in a larger supercell, of 114 atoms whose images lie 13.8 Å apart, and corrected them likewise. That changed their energies by −0.01 eV at +1, +0.03 eV at 0 and 0.00 eV at −1. In that cell they and the perfect crystal were last relaxed with four k-points in place of one, which by itself changed their energies by up to 0.02 eV. HSE06 wasn't run in that cell, and its energies at those charges are given the same changes. Any other charge takes the change of the nearest one that was repeated.", "As the Fermi level rises through the gap, the defect's charge goes from +1 to 0, then −1. (+1/0) lies 0.67 eV above the valence-band top and 0.92 eV below the conduction-band bottom. (0/−1) lies 1.27 eV above the valence-band top and 0.32 eV below the conduction-band bottom.", "Counting from the valence-band top, the study from r²SCAN+rVV10's energies, in HSE06's gap of 1.58 eV on r²SCAN's structure, has (+1/0) at 0.83 eV; (0/−1) at 1.31 eV.", "At a charge of +1, it has 3 W at 2.21 Å, where S had 3 W at 2.40 Å, and lies 0.3 Å off the site. At a charge of 0, with one unpaired electron and 67% of the atoms' spin on one W, it has 2 W at 2.14 Å, where S had 3 W at 2.40 Å (of which 1 W is now 2.73 Å away), and lies 0.4 Å off the site. At a charge of −1, it has 2 W at 2.15 to 2.19 Å, where S had 3 W at 2.40 Å (of which 1 W is now 2.98 Å away), and lies 0.5 Å off the site.", "The defect's own relaxation in HSE06 gained 0.00 eV at +1, 0.01 eV at 0 and 0.00 eV at −1.", "At a charge of +1 the defect can capture an electron from the conduction-band bottom, which frees 0.92 eV. The atoms then move, by 3.0 amu^½ Å in mass-weighted distance, and give 0.51 eV to phonons, so the emission peaks at 0.41 eV. By the forces that set off that motion, the phonons' mean energy is 25 meV, and so the Huang–Rhys factor is 20. That makes the band 0.27 eV wide at half its height in the cold, and 0.40 eV at 300 K. The two states' parabolas cross 0.08 eV up, which is the classical barrier to capture without light. Any error in HSE06's gap passes into these energies. Stiff modes rule the phonons' mean energy, so the Huang–Rhys factor is a lower bound. This hybrid's light, as it's calculated here, wasn't checked against measurement."], "on DD-RSH-CAM": ["Our DFT code then relaxed the perfect cell and three of the defect's structures in DD-RSH-CAM, on the same lattice but without dispersion forces. The perfect cell's atoms moved by up to 0.01 Å, which gained 0.03 eV, and the defect's structures were given the same moves beforehand. The valence-band top and the gap of 1.62 eV are DD-RSH-CAM's by our DFT code for the crystal's own cell, whose atoms were relaxed likewise, but on a k-mesh and with its symmetry kept. That widened the gap by 0.01 eV. DD-RSH-CAM's share of exact exchange falls from 100% at short range to 9% at long range, which is the inverse of the crystal's electronic permittivity, and is half way between at 0.3 Å. Where a band edge is made of d levels whose shell isn't full, DD-RSH-CAM's gap can be far too wide: by 1 to 3 eV in the monoxides from MnO to NiO (Liu et al., 2020, J. Phys.: Condens. Matter 32, 015502). In our tests it is 0.7 eV too wide in TiO₂, whose shell is empty, and in LiCoO₂, whose cobalt has no moment, it is 6.5 eV where HSE06 gives 4.2.", "At each structure's end our DFT code searched for a lower electronic state, with the net spin free. The atoms were held in that search, so it can miss a state that is lower only once they have moved. For the states that count it found none more than 0.03 eV lower.", "With r²SCAN+rVV10, VASP also relaxed the states that are stable or nearly so in a larger supercell, of 114 atoms whose images lie 13.8 Å apart, and corrected them likewise. That changed their energies by −0.01 eV at +1, +0.03 eV at 0 and 0.00 eV at −1. In that cell they and the perfect crystal were last relaxed with four k-points in place of one, which by itself changed their energies by up to 0.02 eV. DD-RSH-CAM wasn't run in that cell, and its energies at those charges are given the same changes. Any other charge takes the change of the nearest one that was repeated.", "As the Fermi level rises through the gap, the defect's charge goes from +1 to 0, then −1. (+1/0) lies 0.70 eV above the valence-band top and 0.92 eV below the conduction-band bottom. (0/−1) lies 1.29 eV above the valence-band top and 0.32 eV below the conduction-band bottom.", "Counting from the valence-band top, the study from r²SCAN+rVV10's energies, in HSE06's gap of 1.6 eV, has (+1/0) at 0.83 eV; (0/−1) at 1.31 eV. That puts (+1/0) 0.75 eV and (0/−1) 0.27 eV below HSE06's conduction-band bottom.", "At a charge of +1, it has 3 W at 2.20 Å, where S had 3 W at 2.40 Å, and lies 0.3 Å off the site. At a charge of 0, with one unpaired electron and 68% of the atoms' spin on one W, it has 2 W at 2.13 Å, where S had 3 W at 2.40 Å (of which 1 W is now 2.73 Å away), and lies 0.4 Å off the site. At a charge of −1, it has 2 W at 2.14 to 2.18 Å, where S had 3 W at 2.40 Å (of which 1 W is now 2.98 Å away), and lies 0.5 Å off the site.", "The defect's own relaxation in DD-RSH-CAM gained 0.01 eV at +1, 0.02 eV at 0 and 0.02 eV at −1.", "At a charge of +1 the defect can capture an electron from the conduction-band bottom, which frees 0.92 eV. The atoms then move, by 3.0 amu^½ Å in mass-weighted distance, and give 0.51 eV to phonons, so the emission peaks at 0.41 eV. By the forces that set off that motion, the phonons' mean energy is 25 meV, and so the Huang–Rhys factor is 21. That makes the band 0.27 eV wide at half its height in the cold, and 0.40 eV at 300 K. The two states' parabolas cross 0.08 eV up, which is the classical barrier to capture without light. Any error in DD-RSH-CAM's gap passes into these energies. Stiff modes rule the phonons' mean energy, so the Huang–Rhys factor is a lower bound. This hybrid's light, as it's calculated here, wasn't checked against measurement."]}, "run_times": ["HSE06 single point, with a search for lower states, in our DFT code, 2 runs (54 atoms): 21 to 27 s each on one H200.", "HSE06 relaxation, with a search for lower states, in our DFT code, 4 runs (54 atoms): 16 to 22 s each on one H200.", "HSE06 band edges of the host in our DFT code, 2 runs (6 atoms): 13 to 16 s each on 16 vCPUs (AMD EPYC, Intel Xeon).", "HSE06 relaxation of the host's own cell in our DFT code (6 atoms): 15 s on 8 vCPUs (AMD EPYC).", "DD-RSH-CAM single point, with a search for lower states, in our DFT code, 2 runs (54 atoms): 32 to 49 s each on one H200.", "DD-RSH-CAM relaxation, with a search for lower states, in our DFT code, 4 runs (54 atoms): 26 to 39 s each on one H200.", "DD-RSH-CAM band edges of the host in our DFT code, 2 runs (6 atoms): 9 to 16 s each on 16 vCPUs (AMD EPYC, Intel Xeon).", "DD-RSH-CAM relaxation of the host's own cell in our DFT code (6 atoms): 13 s on 8 vCPUs (AMD EPYC).", "HSE06 single point of a reference in our DFT code, 2 runs (2 to 32 atoms): 5 to 114 s each on 8 vCPUs (AMD EPYC).", "r²SCAN+rVV10 single point, with a search for lower states, in our DFT code, 4 runs (54 atoms): 47 to 234 s each on 8 vCPUs (AMD EPYC, Intel Xeon).", "r²SCAN+rVV10 single point of a reference in our DFT code, 2 runs (2 to 32 atoms): 4 to 9 s each on 8 vCPUs (AMD EPYC).", "G₀W₀ of the host in our DFT code (6 atoms): 49 s on 16 vCPUs (Intel Xeon).", "G₀W₀ of a doped supercell in our DFT code, 2 runs (54 atoms): 77 to 80 s each on 16 vCPUs (Intel Xeon)."]}